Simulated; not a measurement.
{"formula": "MgAg2Sb", "space_group": "P4/mmm", "property": "optical response and colour of a metal", "method": {"name": "r²SCAN", "program": "dft", "known_error": "In our tests on 21 metals, its reflectance near 633 nm missed the measured one by 4 percentage points in the median, but by 19 to 28 in copper, TiN and AuAl₂, and in an earlier test by 38 in VN."}, "notes": ["The spectrum is that of independent particles, without local fields or spin–orbit coupling. The free electrons' damping isn't calculated, but taken as 0.1 eV. The transitions between bands are smeared by 0.1 eV, and their lifetimes, which would smooth peaks and dips, are left out.", "A reflectance is a flat surface's at normal incidence, and the colour is that of its mirror reflection in daylight. They and ε are means over polarisations. The film is free-standing and has that mean ε, and the sunlight is AM1.5G. The sphere is far smaller than the wavelength, and a value for a range is a mean over photon energy.", "r²SCAN puts the filled d bands of Ag too high, so any transitions from them begin too low, in a true metal by some tenths of an eV.", "The lowest plasmon is taken as the first energy at which ε₁ rises through zero with an ε₂ under 2, or under 5 if that zero is sharp. The strongest peak of energy loss can lie far higher. Over 8 eV ε₁ often grazes zero, so the plasmon can be many eV wide, and another zero could have counted. Its energy hasn't been tested against measurement."], "structure": {"cell": {"a": 4.236, "c": 4.432}, "sites": [["Mg", "1a", 0, 0, 0], ["Ag", "2e", 0, 0.5, 0.5], ["Sb", "1c", 0.5, 0.5, 0]], "relaxed_in": "r²SCAN", "starting_structure": "a calculated one from the Alexandria database"}, "values": {"unscreened_plasma_energy_of_free_electrons_eV": 6.21, "least_unscreened_plasma_energy_over_polarisations_eV": 5.9, "polarisation_of_plasmon_and_onset": "along c", "lowest_plasmon_eV": 11.83, "interband_onset_eV": null, "reflectance_percent": {"450 nm": 65, "550 nm": 60, "633 nm": 58, "650 nm": 58}, "permittivity_at_633_nm": {"ε1": 2.9, "ε2": 29}, "interband_ε2": {"0.5 eV": 1.6, "0.75 eV": 4.7, "1 eV": 7.9, "1.25 eV": 13, "1.5 eV": 16, "2 eV": 28, "3 eV": 13, "5 eV": 5.2}, "colour_CIELAB": {"L*": 82, "a*": -1, "b*": -4, "C*": 4}, "sunlight_absorbed_by_an_opaque_piece_percent": 39, "daylight_through_a_10_nm_film_percent": 15, "width_of_hyperbolic_range_eV": 0.0, "absorption_of_a_small_sphere_in_water_um2_per_um3": {"400 to 700 nm": 12, "700 to 1350 nm": 6.8}, "mean_interband_ε2_from_800_to_2500_nm": 8.8}, "ground_state": {"method": "r²SCAN", "program": "dft", "energy_above_hull_meV_per_atom": 104, "magnetic_order": "none"}, "notes_on_the_results": {"notes": ["The free electrons' plasma energy is 6.21 eV (5.9 across c and 6.8 along c). The plasmon is given for light polarised along c, where the crystal conducts best. That polarisation's ε₁ first rises through zero at 1.38 eV, but with an ε₂ of 16 that is too damped to count as a plasmon. The lowest zero that is sharp, or has little loss, is the plasmon at 11.83 eV.", "Up to 8 eV, the mean ε₂ of the transitions between bands has a local peak of 29 at 2.0 eV. For light polarised along c, the ε₂ of the transitions between bands is already over 1 at 0.3 eV, the lowest energy that is looked at, so no onset is given. A clear window, in which it stays under 1 just above the plasmon, is looked for only where the plasmon lies under 5 eV.", "At 633 nm, by axis, ε is 6.8 + 27i across c and −4.9 + 32i along c. Depending on the polarisation, it reflects 55% across c and 64% along c, a contrast of 8 points by the unrounded values.", "Between 0.5 and 5 eV, a small sphere of it in water absorbs with its most prominent peak at 1.06 eV, where its cross-section for each volume is 8.6 μm² per μm³ and ε is −3.4 + 11i for the polarisation that absorbs most. By 5 eV that cross-section has risen further, to 102. The sphere's plasmon needs ε₁ near −3.5 and a small ε₂.", "From 1.88 eV to 2.32 eV, ε₁ is negative for one polarisation and positive for another, and that is the widest of several such stretches. But to count as hyperbolic it has to be larger in size than ε₂ in both, and no such range is 0.05 eV wide. Within that stretch it comes nearest at 2.01 eV, where ε is 5.8 + 27i across c and −6.6 + 30i along c."]}, "run_times": {"this_property": ["r²SCAN single point with independent-particle optics (4 atoms, 700 k-points, 175-point k-mesh for the optics, 56 bands, k·p interpolation between the k-points): 64 s on 4 vCPUs (Intel Xeon)."]}}